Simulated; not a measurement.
{"formula": "Y3Mg2Ru", "space_group": "Cmmm", "property": "orbital make-up of the electronic states", "method": {"name": "r²SCAN, with Löwdin's projections of the states", "program": "our DFT code", "known_error": "In our tests on 61 crystals, our DFT code and VASP agreed within 0.05 eV on a centre and 1 point on a share nine times in ten, but another choice of orbitals often changes a share by 10 to 60% of itself, and typically moves a centre by 0.1 eV, or by 0.3 for an early metal's d and 0.7 for a metal's p."}, "notes": ["Our DFT code projects the states on free atoms' orbitals, made orthogonal by Löwdin's method, and our own script averages over energy, so counts and shares are approximate.", "A shell's centre is the mean energy of the middle 80% of its filled states, over all its element's atoms, and its marks are the means around their 10% and 90% points. Its count includes its share of the bonds, so a formally empty shell has one too.", "Energies are from the Fermi level, and states are counted down to −12 eV, or −17 for Y 4d. A shell may have gaps between its marks, so its centre is a mean and needn't be a level. Weight in a distant band can pull a mark far out, and the centre too.", "Densities of states are of both spins, and are converged to about 5%, except beside narrow peaks and in dips. Those at the Fermi level are averaged over about 0.1 eV, so beside a steep edge they take in its tail.", "The rest of the states lies in shells that aren't named, such as most elements' outer s, or in no orbital, as between the atoms. Most metals' empty p shells aren't projected on, so their neighbours' counts and shares take in part of that weight.", "The d shell of Y is wide enough to take in part of the neighbours' states, so its weight in the filled states and at the Fermi level can be too high."], "values": {"filled_shells": {"Y 4d": {"electrons_per_atom": 2.3, "centre_eV": -1.52, "lower_mark_eV": -3.0, "upper_mark_eV": -0.3}, "Ru 4d": {"electrons_per_atom": 7.5, "centre_eV": -1.82, "lower_mark_eV": -2.6, "upper_mark_eV": -1.1}}, "states_at_the_fermi_level_per_eV_per_atom": 0.5, "mean_states_per_eV_per_atom_in_ranges_from_the_fermi_level": {"−1.5 to 0 eV": 0.74, "−0.3 to 0 eV": 0.62, "0 to 0.3 eV": 0.48, "0 to 1.5 eV": 0.73}, "shares_at_the_fermi_level_percent": {"Y 4d": 58, "Ru 4d": 9, "the rest": 33}, "states_at_the_fermi_level_per_eV_per_atom_of_its_element": {"Y 4d": 0.57, "Ru 4d": 0.28}}, "structure": {"cell": {"a": 5.02, "b": 14.927, "c": 7.964}, "sites": [["Y", "4k", 0, 0, 0.2807], ["Y", "8n", 0, 0.3252, 0.2909], ["Mg", "2b", 0.5, 0, 0], ["Mg", "2c", 0.5, 0, 0.5], ["Mg", "4i", 0, 0.1663, 0], ["Ru", "4j", 0, 0.161, 0.5]], "relaxed_in": "r²SCAN", "starting_structure": "a calculated one from the Alexandria database"}, "ground_state": {"method": "r²SCAN", "program": "our DFT code", "energy_above_hull_meV_per_atom": 11, "magnetic_order": "none"}, "notes_on_the_results": {"notes": ["Within 1.5 eV of the Fermi level the density of states, per eV and atom and averaged over about 0.1 eV, is highest (1.41) at the lower end of that range. Within 1.5 eV of the Fermi level it is lowest (0.46) at +0.05 eV."]}, "run_times": {"this_property": ["Our DFT code, r²SCAN single point with density of states (12 atoms, 320 k-points, 1,764-point k-mesh for the density of states): 38 s on 16 vCPUs (AMD EPYC)."]}}